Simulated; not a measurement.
{"molecule": "InCl3(NCMe)", "what": "The cross section and rate for the ionisation of (acetonitrile)trichloroindium by electrons, with its polarisability, in the gas", "formula": "C2H3Cl3InN", "ligands": {"NCMe": "acetonitrile"}, "about": "Each species is calculated as one molecule in vacuum, in its lowest form found. Molecules are chosen to fill series, and some have never been made.", "series": ["The ions of MCl3(NCMe), in the gas", "The ions of In(NCMe)X3, in the gas", "The ions of InCl3L (L neutral), in the gas"], "method": {"structure": "The lowest form found of the neutral, a singlet, from starts that the learned potential OrbMol-v2 proposed. It was relaxed in ωB97X-D3(BJ), in PySCF.", "cross_section": "The binary-encounter-Bethe (BEB) model of Kim and Rudd (Phys. Rev. A 50, 3954), a formula with no fitted constant, on the binding and kinetic energies of Hartree–Fock orbitals from PySCF 2.15.1. Those are in def2-TZVP. The level with the largest share (94%) of the orbital that ωB97X-D3(BJ)'s ion lacks is moved to ωB97M-V's vertical ionisation energy, as is any that lies above that, and the others keep Hartree–Fock's energies, which are often too deep. The rates depend strongly on those levels, so they're rougher than the peak. It's the total over all the ions that a collision gives, but leaves out excitation followed by autoionisation. Orbitals of like energies are listed together. Atoms beyond Ne have that basis uncontracted, and SBKJC core potentials, after Huo and Kim (Chem. Phys. Lett. 319, 576). Ionisation from those cores is left out.", "on_G₀W₀'s_levels": "The same sum, on ωB97X-D3(BJ)'s orbitals in that basis, with their binding energies from PySCF's G₀W₀ (density-fitted, by analytic continuation), and with no level moved. Each estimates a band of the photoelectron spectrum, without spin–orbit coupling, though beyond about 20 eV a real band often breaks up into satellites. Levels that DFT puts deeper than 40 eV only keep DFT's energies, and are marked so. A level's make-up is Löwdin's, in the free atoms' orbitals.", "dipole_and_polarisability": "ωB97M-V without its VV10 term, in PySCF, with all electrons in x2c-TZVPPall and diffuse functions. The polarisability is the electronic part alone, from the dipole in small static fields."}, "checks_against_measurements": ["On 13 measured peak cross sections of main-group molecules (etchants, CO2 and halides of Si, Ga, Ge and Sn), BEB on Hartree–Fock's levels is off by a mean of 1.54 Å² (20.6%), and it misses the limits that were set beforehand (20% in values, 50% in their differences, and 85% of those with the right sign). Its mean signed error is -9.8%, and its largest is 3.71 Å². Its differences between related molecules are 38% off, and 10 of the 11 that are clearly not zero have the right sign. On those 13, BEB on G₀W₀'s levels is off by 22.7%, and misses the limits too. On 7 more (alcohols, oxides of nitrogen and C2H2), which are too few to judge, the two are off by 12.5% and 20.6%, or 16.1% and 19.5% with a rough value for SiMe4.", "The rates, and the cross sections away from the peak, aren't checked.", "On 240 measured photoelectron bands up to 20 eV, of 50 small closed-shell molecules with no metal (matched in order), G₀W₀ is off by a mean of 0.24 eV (1.6%) and at most 1.0 eV, which passes the limit of 3% that was set beforehand. On 58 measured first bands of closed shells, many with heavy atoms, G₀W₀ is off by a mean of 0.15 eV (1.3%) and at most 0.5 eV, which passes the limit of 3% that was set beforehand. Radicals' aren't checked.", "On 16 measured polarisabilities (of hydrides, halides, three metallocenes and OsO4), ωB97M-V is off by a mean of 0.31 Å³ (3.6%), which passes the limit of 6% that was set beforehand, as do its trends. It had no case like this one, so this counts as unchecked."], "vertical_ionisation_energy_eV": {"ωB97M-V": 10.85, "PBE0-D3(BJ)": 10.33, "r²SCAN-D4": 9.94, "B2GP-PLYP-D3(BJ)": 10.73, "CCSD(T)": 10.93}, "Hartree–Fock_orbitals_[binding_eV,kinetic_eV,electrons]": [[11.7, 23.4, 2, "moved to the ionisation energy"], [11.7, 25.9, 4, "moved to the ionisation energy"], [11.9, 23.9, 4], [12.2, 23.6, 2], [13.0, 23.7, 4], [14.7, 26.3, 2], [15.1, 37.8, 4], [18.7, 27.3, 4], [19.0, 44.8, 2], [20.9, 44.0, 2], [27.5, 53.4, 4], [28.1, 49.3, 2], [29.1, 122.6, 4], [30.0, 61.8, 4], [30.0, 83.0, 4], [35.8, 61.0, 2], [98.6, 89.6, 6], [145.8, 59.6, 2], [309.0, 435.8, 4], [425.9, 602.0, 2]], "BEB_cross_section_Å²": {"12 eV": 0.449, "15 eV": 2.79, "20 eV": 7.04, "30 eV": 12.8, "50 eV": 17.8, "70 eV": 18.9, "100 eV": 18.4, "200 eV": 14.7, "500 eV": 8.72, "1000 eV": 5.32}, "its_peak": {"eV": 74, "Å²": 18.9}, "BEB_rate_coefficient_for_Maxwellian_electrons_m³_per_s": {"kT = 2 eV": {"value": 3.9e-16, "with_the_methods'_highest_and_lowest_ionisation_energies": [3.8e-16, 5.7e-16]}, "kT = 3 eV": {"value": 3.6e-15, "with_the_methods'_highest_and_lowest_ionisation_energies": [3.5e-15, 4.6e-15]}, "kT = 5 eV": {"value": 2.5e-14, "with_the_methods'_highest_and_lowest_ionisation_energies": [2.4e-14, 2.9e-14]}, "kT = 10 eV": {"value": 1.3e-13, "with_the_methods'_highest_and_lowest_ionisation_energies": [1.3e-13, 1.4e-13]}}, "on_G₀W₀'s_levels": {"G₀W₀_levels_[binding_eV,kinetic_eV,electrons,make-up]": [[11.0, 26.4, 4, "98% Cl 3p"], [11.1, 24.1, 6, "99% Cl 3p"], [11.4, 24.5, 2, "90% Cl 3p"], [12.3, 24.2, 4, "88% Cl 3p"], [13.8, 29.9, 2, "61% Cl 3p"], [14.6, 39.3, 4, "50% N 2p, 36% C 2p"], [17.0, 43.8, 2, "43% N 2p"], [17.7, 28.1, 4, "63% C 2p, 25% H 1s"], [19.2, 42.9, 2, "43% C 2p"], [23.5, 66.3, 4, "49% Cl 3s, 44% In 4d"], [24.2, 69.2, 2, "47% In 4d, 42% Cl 3s"], [25.3, 120.9, 4, "99% In 4d"], [25.6, 66.3, 6, "53% In 4d, 41% Cl 3s"], [26.7, 40.8, 2, "47% C 2s, 24% C 2p"], [30.8, 62.0, 2, "43% N 2s, 28% C 2s"], [86.1, 89.8, 6, "100% In 4p", "DFT's"], [129.2, 60.4, 2, "99% In 4s", "DFT's"], [282.7, 435.3, 4, "99% C 1s", "DFT's"], [394.4, 601.3, 2, "99% N 1s", "DFT's"]], "BEB_cross_section_Å²": {"12 eV": 0.586, "15 eV": 3.33, "20 eV": 7.92, "30 eV": 14.3, "50 eV": 19.6, "70 eV": 20.6, "100 eV": 20.0, "200 eV": 16.0, "500 eV": 9.45, "1000 eV": 5.76}, "its_peak": {"eV": 72, "Å²": 20.6}, "BEB_rate_coefficient_for_Maxwellian_electrons_m³_per_s": {"kT = 2 eV": 4.5e-16, "kT = 3 eV": 4.1e-15, "kT = 5 eV": 2.8e-14, "kT = 10 eV": 1.4e-13}, "agreement": "Its first level, at 11.03 eV, is 1% above ωB97M-V's vertical ionisation energy without its spin–orbit shift. Its peak is 9% above that on Hartree–Fock's levels, and its rate at kT = 3 eV is 15% above theirs."}, "in_ωB97M-V": {"dipole_moment_D": 9.38, "mean_polarisability_Å³": 16.0}, "atoms_in_ωB97X-D3(BJ)_Å": "In 0.000 0.000 0.000; Cl 0.268 -1.885 1.312; Cl -2.057 1.057 0.044; Cl 1.868 1.301 -0.410; C -0.495 -2.140 -4.361; C -0.327 -1.508 -3.061; N -0.196 -1.012 -2.041; H -0.111 -3.160 -4.318; H 0.056 -1.572 -5.111; H -1.555 -2.157 -4.617", "run_times": ["ωB97X-D3(BJ) relaxations of a neutral species, with its vibrations, and its single points in four functionals and with spin–orbit coupling, and its ions at that structure, its Hartree–Fock orbitals and its dipole in small fields, in PySCF (10 atoms): 999 s on 8 vCPUs (AMD EPYC).", "ωB97X-D3(BJ) single points of a neutral and its cation, with the neutral's Hartree–Fock orbitals and G0W0 levels, in PySCF (10 atoms): 213 s on 8 vCPUs (Intel Xeon)."]}